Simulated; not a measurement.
{"formula": "Bi2ZnO4", "space_group": "C2/m", "property": "large polarons", "method": {"name": "r²SCAN, by Fröhlich's model and Feynman's solution of it, from the band masses, the Born charges and the vibrations at Γ", "program": "dft", "known_error": "In our tests on six simple semiconductors and halides, the electrons' coupling lay within 20% of the value that follows from measurements in five (listed by Devreese, arXiv:cond-mat/0004497) and was half of it in CuCl (whose measured phonon we took from memory), and holes, edges of d or f bands and compounds of Pb, Bi or Po weren't tested."}, "notes": ["Spin–orbit coupling is left out. Where an edge is made of the levels of Bi, other than s levels, it can change that carrier's mass severalfold, and the other values change with the mass.", "Masses are in electron masses, at the polar phonons' energy from each band edge, and α is the Fröhlich coupling. The model leaves out short-range forces, which can trap a carrier whatever its α.", "Here k is in the reciprocal vectors of the cell that is given.", "The remaining notes are on the crystal's structure and ground state.", "The gap of an oxide of Zn, Cd, In or tetravalent Sn in r²SCAN is often half the real one."], "caution": "The crystal's structure or ground state is in some doubt; see the notes after the results.", "structure": {"cell": {"a": 10.321, "b": 3.416, "c": 6.657, "beta": 116.09}, "sites": [["Bi", "4i", 0.2024, 0, 0.7278], ["Zn", "2a", 0, 0, 0], ["O", "4i", 0.1691, 0, 0.2997], ["O", "4i", 0.376, 0, 0.0575]], "relaxed_in": "r²SCAN", "starting_structure": "a calculated one from the Materials Project"}, "values": {"electron_frohlich_coupling": 2.52, "electron_polaron_binding_meV": 109, "electron_polaron_mass_m_e": 0.93, "hole_frohlich_coupling": 3.51, "hole_polaron_binding_meV": 150, "hole_polaron_mass_m_e": 2.3, "mean_longitudinal_polar_phonon_meV": 41}, "ground_state": {"method": "r²SCAN", "program": "dft", "energy_above_hull_meV_per_atom": 61, "magnetic_order": "none"}, "notes_on_the_results": {"notes": ["ε∞ is 5.33 and ε₀ is too large to be sure of, and 1/ε∞ − 1/ε₀, as a mean over directions, is 0.177. The longitudinal polar modes that screen most lie between 22 and 70 meV. One mean stands for them only roughly.", "Electrons, at the zone-boundary point k = (1, 0, 0): the conductivity mass is 0.52, and α uses ⟨√m⟩² = 0.57. Summed over the polar modes, α is 2.52, and with a mean phonon of 42 meV the length √(ħ/2mω) is 12.7 Å. The polaron is bound by 109 meV, and its mass is 0.93. With the band's anisotropy, the coupling is taken to add to the polaron's mass as α = 2.85 would in a round band. By direction and band, the masses run from about 0.36 to 1.5 or more, so one mass stands for them only roughly.", "Holes, at the zone-boundary point k = (1, 0, −0.5): the conductivity mass is 1.0, and α uses ⟨√m⟩² = 1.1. Summed over the polar modes, α is 3.51, and with a mean phonon of 41 meV the length √(ħ/2mω) is 9.4 Å. The polaron is bound by 150 meV, and its mass is 2.3.", "The remaining notes are on the crystal's structure and ground state.", "The crystal's relaxation began in space group P-1 with 14 atoms in the primitive cell, and ended within 0.03 Å of the higher symmetry of space group C2/m.", "Another structure of this formula, one built by analogy with a form of ZnSb₂O₄, in space group P4_2/mbc, lies 12 meV per atom below the crystal."]}, "run_times": {"this_property": ["r²SCAN DFPT Γ-point phonons, permittivity and Born charges with their ground state (7 atoms, 144 k-points, further k-points of its own for the field's response): 36 s on 16 vCPUs (Intel Xeon).", "r²SCAN DFPT Γ-point phonons with their ground state (7 atoms, 648 k-points): 28 s on 16 vCPUs (AMD EPYC).", "r²SCAN single point with band energies, 2 runs (7 atoms, 108 k-points, bands at 98 k-points): 11 s each on 4 vCPUs (Intel Xeon).", "Together these used 19 vCPU-minutes."]}}